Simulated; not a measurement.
{"formula": "CsAg3HfS4", "space_group": "P-43m", "property": "spin–orbit splittings at the band edges", "method": {"name": "r²SCAN with spin–orbit coupling", "program": "dft", "known_error": "In our tests on 11 semiconductors with no atom heavier than tellurium, r²SCAN's split-off energies were typically 5% under the measured ones (in Carrier and Wei, arXiv:cond-mat/0403409), while its gaps are usually too narrow, and its spin splittings have had only one test against measurement (Sakano et al., arXiv:1205.3005)."}, "notes": ["The bands, and so the gap, were made self-consistent with spin–orbit coupling, with no atom moved.", "The remaining notes are on the crystal's structure and ground state.", "r²SCAN+rVV10 puts Cu's and Ag's filled d levels too high, so such a compound's gap is typically 0.6 to 1.1 eV too narrow, and can close."], "structure": {"cell": {"a": 6.39}, "sites": [["Cs", "1a", 0, 0, 0], ["Ag", "3c", 0, 0.5, 0.5], ["Hf", "1b", 0.5, 0.5, 0.5], ["S", "4e", 0.2858, 0.2858, 0.2858]], "relaxed_in": "r²SCAN+rVV10", "starting_structure": "a calculated one from the Open Quantum Materials Database"}, "values": {"r²SCAN_gap_without_the_coupling_eV": 1.66, "r²SCAN_gap_with_the_coupling_eV": 1.61, "valence_top_at": "R", "conduction_bottom_at": "Γ", "valence_split_off_energy_eV": 0.072, "valence_spin_splitting_meV": 0, "valence_spin_splitting_coefficient_α_eV_Å": "under 0.05", "conduction_spin_splitting_meV": 0, "conduction_spin_splitting_coefficient_α_eV_Å": "under 0.05"}, "ground_state": {"method": "r²SCAN+rVV10", "program": "dft", "energy_above_hull_meV_per_atom": 110, "magnetic_order": "none"}, "notes_on_the_results": {"notes": ["Without the coupling, the valence edge at R is a threefold level. With it, the edge there is twofold, counting spins, and a fourfold level lies 72 meV lower, which is the split-off energy. The coupling has the reverse of its sign in p orbitals, so papers often give this energy a minus sign.", "Without the coupling, the conduction edge isn't a threefold level that lies clear of the other bands, so it gets no split-off energy.", "Spins at the valence edge: the band's two branches lie within 1 meV of each other. Near R they have no splitting that is linear in k, or one with a coefficient under 0.05 eV Å.", "Spins at the conduction edge: the band's two branches lie within 1 meV of each other. Near Γ they have no splitting that is linear in k, or one with a coefficient under 0.05 eV Å."]}, "run_times": {"this_property": ["r²SCAN single point, 2 runs (9 atoms): 10 s (32 k-points) and 14 s (128 k-points) on 4 vCPUs (Intel Xeon).", "r²SCAN single point with band energies, 2 runs (9 atoms, 32 k-points): 12 s (bands at 4 k-points) and 18 s (bands at 19 k-points) on 4 vCPUs (Intel Xeon).", "r²SCAN+SOC single point with band energies (9 atoms, 32 k-points, with a search for the band edges over many further k-points): 25 s on 16 vCPUs (Intel Xeon).", "Together these used 10 vCPU-minutes."]}}